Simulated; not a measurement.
{"formula": "Sc4NiPd2", "space_group": "R-3m", "property": "Bader charges", "method": {"name": "r²SCAN, with Bader's analysis of the density", "program": "our DFT code", "known_error": "In our tests on over 100 crystals, our DFT code's and VASP's mean charges of an element differed by 0.01 e in the median, and by about 0.3 e at most, in perchlorates, where our DFT code's match a calculation with all the electrons."}, "notes": ["A Bader charge is not an oxidation state: in a salt it's usually smaller, and in an alloy it also counts how the atoms share the space.", "Our own script averages the atoms' charges, and gives any maximum of the density on a bond between two like atoms of a non-metal or metalloid to those atoms.", "Electrons between the atoms, as in an electride, count as an atom's unless the density has a maximum there."], "values": {"mean_charges_e": {"Sc": 1.5, "Ni": -1.39, "Pd": -2.31}, "mean_basin_volumes_Å3": {"Sc": 12.2, "Ni": 20.5, "Pd": 32.3}}, "structure": {"cell": {"a": 4.558, "c": 22.362}, "sites": [["Sc", "6c", 0, 0, 0.1245], ["Sc", "6c", 0, 0, 0.3753], ["Ni", "3a", 0, 0, 0], ["Pd", "6c", 0, 0, 0.2524]], "relaxed_in": "r²SCAN", "starting_structure": "a calculated one from the Alexandria database"}, "ground_state": {"method": "r²SCAN", "program": "our DFT code", "energy_above_hull_meV_per_atom": 69, "magnetic_order": "none"}, "run_times": {"this_property": ["Our DFT code, r²SCAN single point with Bader charges (7 atoms, 864 k-points): 31 s on 4 vCPUs (Intel Xeon)."]}}